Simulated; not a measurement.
{"material": "Ba(110) on NbC(001) (rock salt structure)", "family": "metal films on conducting carbides and nitrides", "design": {"metal": "Ba(110)", "substrate": "NbC(001)"}, "interface": "Ba(110) on NbC(001) (rock salt structure)", "metal_structure": "bcc", "model": "A clean film on a clean face, at 0 K. It is strained to a common cell with at least six of its atoms to a layer, and never to a smaller one or a multiple of that, even where the two lattices match, so it usually meets the face at many different sites. The work of adhesion is the work to part them, or twice the metal's surface energy if that is less. The contact angle follows from it by the Young–Dupré equation.", "method": "r²SCAN+rVV10 with PAW at 450 eV, in the DFT code. The learned potential PET-MAD searched for the face's reconstruction and the film's placing, and DFT relaxed the lowest that it found, with the ceramic's lower half held and the film's outer layers rigid. There is no dipole correction. Each material's crystal and surface energy, and an insulator's band edges, were calculated once beforehand, and aren't among this design's timed runs.", "check_against_measurements": {"summary": "The work of adhesion was compared with published wetting, mostly read at second hand (Samsonov 1980, Xiao 1996, Nicholas 1998, Frage 2002, and others). Nearly all is of liquid drops, whose works were divided by 0.78, the median ratio of the liquids' measured tensions to the calculated surface energies. Only six pairs on these crystals were scored, too few for a verdict. Changes between Ag, Cu, Co and Ni on TiN were 0.89 J/m² off, against 1.68 for predicting none. The one change of substrate was 2.7 J/m² off, against a single doubtful angle for Co on ZrN, so the least change is supported only for a change of metal. On TiN and TiC, Ag, Cu, Co and Sn came out 0.5 to 1.2 J/m² too high. Pairs that reacted in the laboratory or were disputed were left out, though some are allowed here, such as Co on TiC. The angle was not scored, and the height is unchecked. Those six are all on the rock salt structure. Two that were found later, Cu on Mo₂C and Ag on Ti₂SnC, were missed by 0.1 and 0.2 J/m². The second was calculated to wet fully, so its value is just twice silver's surface energy. The other structures are unchecked, as are films of Sb, Bi and compounds.", "properties": {"work of adhesion": {"bar": "missed, with an error in a change of 1.30 J/m² where at most 0.45 was allowed, on 4 independent changes where 8 were needed", "least_change_taken_as_resolved": "1.5 J/m²"}}}, "work_of_adhesion_J_per_m2": 0.8, "work_to_part_J_per_m2": 1.32, "work_to_part_before_sides_relax_J_per_m2": 1.4, "work_to_part_by_PET_MAD_J_per_m2": 1.0, "given_back_as_sides_relax_J_per_m2": {"film": 0.03, "ceramic": 0.05}, "contact_angle_degrees": 0, "metal_surface_energy_J_per_m2": 0.4, "ceramic_surface_energy_mean_of_both_faces_J_per_m2": 1.97, "first_layer_above_highest_ceramic_atom_angstrom": 2.72, "first_layer_to_nearest_ceramic_atom": {"Ba–Nb": {"least_angstrom": 3.27, "mean_angstrom": 3.35, "film_atoms": 6, "film_atoms_near_the_least": 6, "near_means_within_angstrom": 0.35}, "Ba–C": {"least_angstrom": 2.91, "mean_angstrom": 3.01, "film_atoms": 6, "film_atoms_near_the_least": 6, "near_means_within_angstrom": 0.35}}, "in_the_top_angstrom_of_a_cell_of_the_bare_face": "1 C and 1 Nb", "area_angstrom2": 110.2, "film_principal_strains": [0.0477, -0.0122], "angle_as_laid_between_film_shortest_in_plane_bond_and_face_shortest_repeat_degrees": 14.0, "k_mesh": [3, 3, 1], "structure_relaxed_by_PET_MAD": {"cell_angstrom": [[3.165, 9.494, 0.0], [-9.494, 6.329, 0.0], [0.0, 0.0, 31.352]], "elements": ["Nb", "Nb", "Nb", "Nb", "Nb", "Nb", "Nb", "Nb", "Nb", "Nb", "Nb", "C", "C", "C", "C", "C", "C", "C", "C", "C", "C", "C", "Nb", "Nb", "Nb", "Nb", "Nb", "Nb", "Nb", "Nb", "Nb", "Nb", "Nb", "C", "C", "C", "C", "C", "C", "C", "C", "C", "C", "C", "Nb", "Nb", "Nb", "Nb", "Nb", "Nb", "Nb", "Nb", "Nb", "Nb", "Nb", "C", "C", "C", "C", "C", "C", "C", "C", "C", "C", "C", "Nb", "Nb", "Nb", "Nb", "Nb", "Nb", "Nb", "Nb", "Nb", "Nb", "Nb", "C", "C", "C", "C", "C", "C", "C", "C", "C", "C", "C", "Ba", "Ba", "Ba", "Ba", "Ba", "Ba", "Ba", "Ba", "Ba", "Ba", "Ba", "Ba", "Ba", "Ba", "Ba", "Ba", "Ba", "Ba", "Ba", "Ba", "Ba", "Ba", "Ba", "Ba"], "positions_angstrom": [[-4.747, 7.911, 5.676], [-4.747, 11.076, 5.676], [-4.747, 14.24, 5.676], [-1.583, 4.746, 5.676], [-1.583, 7.911, 5.676], [-1.583, 11.076, 5.676], [-4.747, 4.746, 5.676], [-7.912, 7.911, 5.676], [1.582, 4.746, 5.676], [1.582, 7.911, 5.676], [-1.583, 1.582, 5.676], [-6.33, 9.492, 5.5], [-6.33, 12.657, 5.5], [3.164, 9.492, 5.5], [-3.165, 6.328, 5.5], [-3.165, 9.492, 5.5], [-3.165, 12.657, 5.5], [-6.33, 6.328, 5.5], [-0.001, 3.163, 5.5], [-0.001, 6.328, 5.5], [-0.001, 9.492, 5.5], [-3.165, 3.163, 5.5], [-6.329, 6.329, 7.774], [-6.329, 9.494, 7.774], [-6.329, 12.658, 7.774], [-3.164, 3.164, 7.774], [-3.164, 6.329, 7.774], [-3.164, 9.494, 7.774], [-3.164, 12.658, 7.774], [0.0, 0.0, 7.774], [0.0, 3.164, 7.774], [0.0, 6.329, 7.774], [0.0, 9.494, 7.774], [-4.747, 7.911, 7.774], [-4.747, 11.076, 7.774], [-4.747, 14.24, 7.774], [-1.582, 4.747, 7.774], [-1.582, 7.911, 7.774], [-1.582, 11.076, 7.774], [-4.747, 4.747, 7.774], [-7.911, 7.911, 7.774], [1.582, 4.747, 7.774], [1.582, 7.911, 7.774], [-1.582, 1.582, 7.774], [-4.762, 7.908, 9.979], [-4.754, 11.092, 9.958], [-4.735, 14.219, 9.958], [-1.593, 4.75, 9.973], [-1.595, 7.93, 9.972], [-1.578, 11.053, 9.937], [-4.725, 4.764, 9.964], [-7.907, 7.917, 9.964], [1.565, 4.75, 9.972], [1.579, 7.906, 9.937], [-1.557, 1.577, 9.962], [-6.334, 9.503, 10.028], [-6.339, 12.655, 10.016], [0.016, -0.016, 10.007], [-3.162, 6.343, 10.035], [-3.185, 9.498, 10.028], [-3.139, 12.652, 9.998], [-6.334, 6.319, 10.036], [-0.003, 3.166, 10.037], [-0.017, 6.336, 10.026], [0.012, 9.49, 10.014], [-3.161, 3.149, 10.007], [-6.345, 6.299, 12.116], [-6.347, 9.514, 12.102], [-6.346, 12.665, 12.091], [-3.167, 3.128, 12.066], [-3.178, 6.354, 12.122], [-3.196, 9.535, 12.106], [-3.116, 12.645, 12.056], [-9.474, 6.288, 12.066], [-0.016, 3.16, 12.123], [-0.027, 6.356, 12.097], [0.026, 9.501, 12.083], [-4.761, 7.924, 12.397], [-4.758, 11.092, 12.405], [-4.746, 14.22, 12.39], [-1.594, 4.751, 12.428], [-1.592, 7.934, 12.373], [-1.577, 11.066, 12.372], [-4.737, 4.74, 12.416], [-7.915, 7.905, 12.438], [-7.932, 11.085, 12.374], [1.575, 7.909, 12.39], [-1.578, 1.571, 12.391], [-4.294, 12.808, 15.026], [-6.927, 16.743, 15.088], [-9.453, 20.286, 15.04], [-2.468, 17.462, 15.122], [-5.141, 20.943, 15.153], [-11.013, 15.051, 15.115], [-4.984, 10.341, 18.749], [-7.633, 14.045, 18.703], [-10.263, 17.742, 18.701], [-3.419, 15.095, 18.746], [-6.043, 18.802, 18.813], [-8.681, 22.433, 18.81], [-4.213, 12.72, 22.31], [-6.85, 16.412, 22.31], [-9.487, 20.104, 22.31], [-2.63, 17.467, 22.31], [-5.268, 21.159, 22.31], [-11.069, 15.357, 22.31], [-5.004, 10.347, 25.852], [-7.641, 14.039, 25.852], [-10.278, 17.731, 25.852], [-3.422, 15.094, 25.852], [-6.059, 18.786, 25.852], [-8.696, 22.478, 25.852]]}, "structure_relaxed_by_DFT": {"cell_angstrom": [[3.165, 9.494, 0.0], [-9.494, 6.329, 0.0], [0.0, 0.0, 31.352]], "elements": ["Nb", "Nb", "Nb", "Nb", "Nb", "Nb", "Nb", "Nb", "Nb", "Nb", "Nb", "C", "C", "C", "C", "C", "C", "C", "C", "C", "C", "C", "Nb", "Nb", "Nb", "Nb", "Nb", "Nb", "Nb", "Nb", "Nb", "Nb", "Nb", "C", "C", "C", "C", "C", "C", "C", "C", "C", "C", "C", "Nb", "Nb", "Nb", "Nb", "Nb", "Nb", "Nb", "Nb", "Nb", "Nb", "Nb", "C", "C", "C", "C", "C", "C", "C", "C", "C", "C", "C", "Nb", "Nb", "Nb", "Nb", "Nb", "Nb", "Nb", "Nb", "Nb", "Nb", "Nb", "C", "C", "C", "C", "C", "C", "C", "C", "C", "C", "C", "Ba", "Ba", "Ba", "Ba", "Ba", "Ba", "Ba", "Ba", "Ba", "Ba", "Ba", "Ba", "Ba", "Ba", "Ba", "Ba", "Ba", "Ba", "Ba", "Ba", "Ba", "Ba", "Ba", "Ba"], "positions_angstrom": [[-4.747, 7.911, 5.676], [-4.747, 11.076, 5.676], [-4.747, 14.24, 5.676], [-1.583, 4.746, 5.676], [-1.583, 7.911, 5.676], [-1.583, 11.076, 5.676], [-4.747, 4.746, 5.676], [-7.912, 7.911, 5.676], [1.582, 4.746, 5.676], [1.582, 7.911, 5.676], [-1.583, 1.582, 5.676], [-6.33, 9.492, 5.5], [-6.33, 12.657, 5.5], [3.164, 9.492, 5.5], [-3.165, 6.328, 5.5], [-3.165, 9.492, 5.5], [-3.165, 12.657, 5.5], [-6.33, 6.328, 5.5], [-0.001, 3.163, 5.5], [-0.001, 6.328, 5.5], [-0.001, 9.492, 5.5], [-3.165, 3.163, 5.5], [-6.329, 6.329, 7.774], [-6.329, 9.494, 7.774], [-6.329, 12.658, 7.774], [-3.164, 3.164, 7.774], [-3.164, 6.329, 7.774], [-3.164, 9.494, 7.774], [-3.164, 12.658, 7.774], [0.0, 0.0, 7.774], [0.0, 3.164, 7.774], [0.0, 6.329, 7.774], [0.0, 9.494, 7.774], [-4.747, 7.911, 7.774], [-4.747, 11.076, 7.774], [-4.747, 14.24, 7.774], [-1.582, 4.747, 7.774], [-1.582, 7.911, 7.774], [-1.582, 11.076, 7.774], [-4.747, 4.747, 7.774], [-7.911, 7.911, 7.774], [1.582, 4.747, 7.774], [1.582, 7.911, 7.774], [-1.582, 1.582, 7.774], [-4.764, 7.91, 9.958], [-4.753, 11.082, 9.934], [-4.734, 14.224, 9.94], [-1.589, 4.746, 9.949], [-1.597, 7.922, 9.953], [-1.58, 11.061, 9.925], [-4.721, 4.754, 9.942], [-7.901, 7.917, 9.939], [1.559, 4.753, 9.956], [1.579, 7.905, 9.92], [-1.554, 1.573, 9.946], [-6.339, 9.505, 10.062], [-6.335, 12.659, 10.047], [0.016, -0.013, 10.035], [-3.168, 6.339, 10.07], [-3.177, 9.5, 10.051], [-3.149, 12.652, 10.033], [-6.325, 6.318, 10.066], [0.0, 3.163, 10.075], [-0.015, 6.338, 10.056], [0.007, 9.491, 10.044], [-3.154, 3.15, 10.046], [-6.324, 6.294, 12.127], [-6.35, 9.527, 12.115], [-6.344, 12.668, 12.101], [-3.145, 3.122, 12.09], [-3.173, 6.36, 12.137], [-3.2, 9.521, 12.108], [-3.117, 12.636, 12.077], [-9.454, 6.293, 12.077], [-0.003, 3.16, 12.146], [-0.037, 6.357, 12.109], [0.024, 9.489, 12.094], [-4.765, 7.925, 12.33], [-4.748, 11.098, 12.334], [-4.731, 14.214, 12.304], [-1.591, 4.75, 12.372], [-1.592, 7.934, 12.305], [-1.574, 11.056, 12.321], [-4.725, 4.729, 12.353], [-7.904, 7.898, 12.387], [-7.93, 11.091, 12.303], [1.586, 7.912, 12.352], [-1.561, 1.563, 12.306], [-4.437, 12.849, 15.075], [-7.139, 16.679, 15.101], [-9.624, 20.306, 15.111], [-2.603, 17.504, 15.125], [-5.21, 21.103, 15.133], [-11.121, 15.294, 15.106], [-5.012, 10.396, 18.806], [-7.646, 14.088, 18.797], [-10.29, 17.776, 18.794], [-3.434, 15.129, 18.802], [-6.073, 18.83, 18.827], [-8.701, 22.525, 18.827], [-4.203, 12.748, 22.366], [-6.84, 16.44, 22.366], [-9.477, 20.132, 22.366], [-2.62, 17.495, 22.366], [-5.258, 21.187, 22.366], [-11.059, 15.386, 22.366], [-4.994, 10.375, 25.908], [-7.631, 14.067, 25.908], [-10.268, 17.759, 25.908], [-3.412, 15.122, 25.908], [-6.049, 18.814, 25.908], [-8.686, 22.506, 25.908]]}, "work_of_adhesion_is_capped": "The calculated work to part is larger than the metal's own work of cohesion, so the work of adhesion is the latter. The work to part is the interface's, and a margin of under about 0.1 J/m² doesn't settle which would break first.", "run_times": ["search of a film's placings with PET-MAD (112 atoms): 81 s on 16 vCPUs (AMD EPYC).", "r²SCAN+rVV10 relaxation of a slab, 5 runs (24 to 112 atoms): 74 to 655 s each on 16 vCPUs (AMD EPYC, Intel Xeon)."]}